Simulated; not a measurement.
{"formula": "Rb2CrCl5·H2O", "space_group": "Pnma", "property": "altermagnetism and spin splitting", "method": {"name": "r²SCAN+U (U = 1 eV on Cr)", "program": "dft", "known_error": "Its classing of a given order agreed with a second analysis for all 137 antiferromagnets in our tests, so it is as sure as the calculated order and structure."}, "notes": ["In the calculated order, spins are opposed in all of the Cr–Cr pairs at 6.29 Å and in none at 6.97 Å. The real crystal's pattern can be another.", "The remaining notes are on the crystal's structure and ground state.", "In our tests on five chlorides and bromides, the gap in r²SCAN with a U was up to 1.5 eV too narrow.", "r²SCAN+U can choose the wrong magnetic order, or give one to a crystal that really has none."], "caution": "Some of these results are doubtful; see the notes after them.", "values": {"is_altermagnet": false, "largest_spin_moment_within_a_sphere_μB": 2.53, "best_other_order_less_best_altermagnet_meV_per_magnetic_atom": -0.4}, "structure": {"cell": {"a": 13.842, "b": 9.562, "c": 7.464}, "sites": [["Rb", "8d", 0.1493, 0.0019, 0.1391], ["Cr", "4c", 0.3963, 0.25, 0.1944], ["O", "4c", 0.0188, 0.25, 0.4561], ["H", "8d", 0.0351, 0.1674, 0.5269], ["Cl", "4c", 0.2585, 0.25, 0.3762], ["Cl", "4c", 0.2989, 0.25, 0.9351], ["Cl", "4c", 0.4925, 0.25, 0.4567], ["Cl", "8d", 0.0973, 0.5025, 0.6888]], "relaxed_in": "r²SCAN+U (U = 1 eV on Cr)", "starting_structure": "a measured one from the Crystallography Open Database"}, "ground_state": {"method": "r²SCAN+U", "program": "dft", "energy_above_hull_meV_per_atom": 0, "magnetic_order": "antiferromagnetic"}, "notes_on_the_results": {"notes": ["It isn't an altermagnet, since an inversion takes one spin's atoms to the other's, which makes the two spins' bands the same at every k-point. Of the orders that were searched, the best altermagnet lies within 0.5 meV per Cr of it, which is too close to rank. That compares the best order of each sort on the structure and k-points of the search's rougher runs, and so leaves out what each gains by relaxing."]}}